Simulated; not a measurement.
{"fragment": "Ni(cyclo[CCHCHCHCH])(NO)", "formula": "NiC5H4NO", "face": "Ni₂Al₃(10-11)", "about": "Part of a network of reactions for the thermal atomic layer deposition of Ni2Al3 on itself. The slab was cut from the crystal at rev-vdW-DF2's lattice (a = 4.023, c = 4.895 Å), and is 8.5 Å thick, with its lowest 56% of atoms held and Al outermost. In rev-vdW-DF2 it had the lowest surface energy of 27 endings of 9 low-index faces that aren't polar, each in its smallest cell, at chemical potentials midway between those of the film's equilibria with its two neighbouring solids. In rev-vdW-DF2's tests of this slab with Cl, CO and an adatom, a finer k-mesh than the energies' moved an energy of adsorption by up to 0.01 eV (0.9%), a wider cell (where the site was the same) by 0.01 eV (0.9%), and more held layers by 0.04 eV (2.9%), where the percentages are of those energies' mean size.", "method": "Plane-wave PAW DFT. rev-vdW-DF2 made the structures and vibrations, from starts that learned potentials proposed, and r²SCAN+rVV10, optB88-vdW and RPBE are single points on those structures. optB88-vdW is close kin to rev-vdW-DF2, so their agreement shows little, and RPBE has no dispersion, so it binds large fragments too weakly. A star marks what is adsorbed. Each fragment is alone in its cell on a clean face, where a film that grows is crowded and rough. Energies are electronic, with no zero-point energy unless they say so. The slab is Al60Ni30, with its lowest 50 atoms held, in a cell of 1.21 nm² by 27.5 Å, with a dipole correction. Its k-mesh is 2×2 shifted for structures and 3×3 for energies, which are extrapolated from a Gaussian smearing of 0.2 eV. Each energy had a search for lower electronic states. rev-vdW-DF2's also tested for a magnet, and the other methods have spin only where it found one. Free molecules and solids were relaxed in rev-vdW-DF2 too, in cells and meshes of their own, and each method has one cutoff for them and the slab. Atoms count as bonded within 1.22 times the sum of their covalent radii plus 0.1 Å, and hollows of different stacking aren't told apart. Wavenumbers are with the slab held still, so by the reduced mass the stretch of a bond to one of its atoms is too low, by up to about half where that atom is much the lighter.", "search": "The learned potential PET-MAD relaxed 112 starts, which were made by docking it at random sites. It then tried 96 changes to the lowest. Another learned potential relaxed 144 more starts. DFT relaxed 5 of the proposed structures.", "known_errors": ["Against 9 binding energies of H, O and small molecules on Ru, Rh and Ir, derived from measurements, the mean absolute error was 0.33 eV (29% of the mean size) in rev-vdW-DF2, 0.49 (43%) in r²SCAN+rVV10, 0.33 (29%) in optB88-vdW and 0.29 (25%) in RPBE. In rev-vdW-DF2, all of them were too strong. RPBE's error is mostly that of NH₃ and two alkanes, which it binds too weakly or not at all. In rev-vdW-DF2, 7 differences between them of over 0.2 eV (0.61 on average) were 25% off, and 100% had the right sign. So rev-vdW-DF2 missed our pass mark (0.2 eV and 25%, with differences under 50% off and 85% right in sign). Trends between faces are barely tested. No measured case had a halogen, a precursor or a large ligand, or was on Mo or a compound.", "In all 26 whole reactions that were checked against tabulated enthalpies (of metal halides, carbonyls and RuO₄), all four methods put the way from the gaseous precursor to the film too far uphill, by a mean 1.6 to 1.9 eV a molecule (47% to 57% of the mean size). Their spread doesn't show this error, and how it's shared among the steps is unknown.", "A random 75 early fragments were searched again, about three times as hard and from another seed. In rev-vdW-DF2 that found a state over 0.1 eV lower (3% of a mean formation energy) in 6 of them, by at most 0.8 eV. The larger ones among them had had about 50 to 65 starts on PET-MAD, where later ones have 112."], "first_starts_that_became_something_else_on_PET-MAD": {"Ni(cyclo[CCHCHCHCH])N* + O*": 29, "Ni(cyclo[CCHCHCHCH])* + N* + O*": 15, "Ni(cyclo[CCHCHCHCH])* + NO*": 4, "Ni(cyclo[C(NO)CHCHCHCH])*": 2, "others": 1}, "formation_energy_eV": {"reaction": "Ni(solid) + 5 CH4(g) + NH3(g) + H2O(g) → Ni(cyclo[CCHCHCHCH])(NO)* + 10.5 H2(g)", "rev-vdW-DF2": 6.29, "r²SCAN+rVV10": 7.21, "optB88-vdW": 6.01, "RPBE": 8.11, "range": "2.10 eV, 30% of their mean size (1.20 eV without RPBE)", "signs": "agree"}, "in_rev-vdW-DF2": {"bonded": "Ni to 2 Al; C to 1 Al; N to 3 Al; O to 1 Al", "bonds_to_the_slab_Å": {"Ni1–Al(s)": [2.29, 2.33], "C2–Al(s)": [2.01], "N11–Al(s)": [1.97, 2.1, 2.13], "O12–Al(s)": [1.77]}, "own_bonds_Å": {"Ni1–C2": 2.11, "Ni1–C3": 2.16, "C2–C3": 1.45, "Ni1–C5": 2.21, "C3–C5": 1.42, "Ni1–C7": 2.16, "C5–C7": 1.42, "Ni1–C9": 2.07, "C2–C9": 1.45, "C7–C9": 1.43, "Ni1–N11": 1.93, "N11–O12": 1.54}, "bader_charge_e": -3.47, "bader_charges_e": {"Ni1": -0.18, "C2": -0.71, "C3": -0.12, "C5": -0.08, "C7": -0.1, "C9": -0.15, "N11": -1.32, "O12": -0.94}, "work_function_eV": {"clean": 3.87, "with_it": 4.08}, "largest_move_of_a_slab_atom_Å": 0.6, "poses_and_their_eV_above_it_on_the_structures_mesh": [["Ni to 2 Al; C to 1 Al; N to 3 Al; O to 1 Al", 0.0], ["Ni to 2 Al; C to 1 Al; N to 3 Al; O to 1 Al", 0.03], ["Ni to 2 Al; C to 1 Al; N to 3 Al; O to 1 Al", 0.05]], "structure_Å": "Ni1 0.00 0.00 1.78; C2 -1.34 1.59 2.13; C3 -1.82 0.44 2.86; H4 -2.78 -0.05 2.69; C5 -0.85 0.03 3.82; H6 -0.93 -0.83 4.47; C7 0.27 0.91 3.73; H8 1.16 0.88 4.34; C9 -0.02 1.85 2.69; H10 0.62 2.70 2.44; N11 0.35 -1.73 0.99; O12 -0.29 -2.86 1.81; Al(s) -1.09 -0.71 -0.15; Al(s) 1.60 0.42 0.19; Al(s) -1.94 2.15 0.29; Al(s) 1.90 -2.43 0.01; Al(s) -0.70 -3.39 0.17"}, "doubts": ["Some of these results are doubtful; see the notes after them."], "notes_on_the_results": {"doubts": ["In DFT 2 of its 5 starts didn't stay whole, and the lowest of those became Ni(cyclo[CCHCHCHCH])* + N* + O*, so this minimum may be a high and short-lived one, whose energy is no guide to how strongly the face binds it."]}, "run_times": ["a search for a fragment's poses with the learned potential PET-MAD (102 atoms): 1,236 s on 16 vCPUs (AMD EPYC).", "relaxations with a learned potential, and not DFT (102 atoms): 35 s on one shared H100.", "rev-vdW-DF2 relaxation of a slab, 6 runs (90 to 102 atoms): 31 to 1,786 s each on 16 vCPUs (AMD EPYC, Intel Xeon).", "rev-vdW-DF2 single point on a slab, with a search for lower electronic states, 3 runs (90 to 102 atoms): 22 to 694 s each on 16 vCPUs (AMD EPYC, Intel Xeon).", "r²SCAN+rVV10 single point on a slab, with a search for lower electronic states, 2 runs (90 to 102 atoms): 209 to 236 s each on 16 vCPUs (Intel Xeon).", "optB88-vdW single point on a slab, with a search for lower electronic states, 2 runs (90 to 102 atoms): 52 to 123 s each on 16 vCPUs (AMD EPYC, Intel Xeon).", "RPBE single point on a slab, with a search for lower electronic states, 2 runs (90 to 102 atoms): 35 to 205 s each on 16 vCPUs (AMD EPYC, Intel Xeon).", "rev-vdW-DF2 force constants of an adsorbate by finite differences in the DFT code, 2 runs (102 atoms): 804 to 897 s each on 16 vCPUs (AMD EPYC)."]}